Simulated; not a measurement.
{"formula": "ScMn2Al", "space_group": "P4mm", "property": "electric field gradients and quadrupole couplings", "method": {"name": "r²SCAN", "program": "dft", "known_error": "In our tests on 74 crystals, none a known magnet or with a U, 83 quadrupole couplings lay typically 10% from the measured ones, but small ones can be far off, and in four salts with nearly degenerate d orbitals Fe's Mössbauer splittings were mostly 1.6 to 3 times too large."}, "notes": ["The gradients are for atoms at rest. Vzz is the tensor's principal value of largest size. A coupling is the size of eQVzz/h, for the isotope's tabulated quadrupole moment Q (Stone, IAEA, INDC(NDS)-0833, 2021). A site's number counts its element's sites in the structure's order.", "The gradients are those of the magnetic state, whose order, uneven filling of the orbitals or slight distortion can give a site a gradient or an asymmetry that the structure's symmetry forbids. Where it makes a site's atoms differ, the largest is given. An NQR line leaves out the hyperfine field of that order, which would split it.", "The remaining notes are on the crystal's structure and ground state.", "r²SCAN can give a metal moments that are too large, or that the real one lacks, and can choose the wrong order.", "r²SCAN's large moments on Mn made several metals' volumes over 5% too large in our tests."], "caution": "Some of these results are doubtful; see the notes after them.", "values": {"sites": {"Sc": {"Vzz_1e21_V_per_m2": -0.04}, "Mn1": {"Vzz_1e21_V_per_m2": -0.25, "asymmetry": 0.0, "isotope": "55Mn", "quadrupole_coupling_size_MHz": 1.99, "highest_NQR_line_MHz": 0.598}, "Mn2": {"Vzz_1e21_V_per_m2": 0.28, "asymmetry": 0.0, "isotope": "55Mn", "quadrupole_coupling_size_MHz": 2.26, "highest_NQR_line_MHz": 0.677}, "Al": {"Vzz_1e21_V_per_m2": -1.79, "asymmetry": 0.0, "Vzz_axis": "along c", "isotope": "27Al", "quadrupole_coupling_size_MHz": 6.33, "highest_NQR_line_MHz": 1.9}}}, "structure": {"cell": {"a": 3.063, "c": 7.1}, "sites": [["Sc", "1a", 0, 0, 0], ["Mn", "1a", 0, 0, 0.4737], ["Mn", "1b", 0.5, 0.5, 0.2713], ["Al", "1b", 0.5, 0.5, 0.6997]], "relaxed_in": "r²SCAN", "starting_structure": "a calculated one from the Alexandria database"}, "ground_state": {"method": "r²SCAN", "program": "dft", "energy_above_hull_meV_per_atom": 81, "magnetic_order": "antiferromagnetic"}, "notes_on_the_results": {"notes": ["By Löwdin's projections, Al's p orbital along the axis of Vzz holds 1.08 electrons, and the two across it 0.84 each on average. These counts move charge from anions to cations, so they compare only between sites with like neighbours, and to about 0.03 electron. In our tests such counts followed large changes of a gradient, but not always those of about 10%.", "At Sc, Mn1 and Mn2, a coarser mesh of k-points may change the gradient by up to a quarter, or by 0.04 × 10²¹ V/m² where it is small.", "At Sc the asymmetry comes out as 0.00, and 45Sc's coupling and highest NQR line as 0.208 and 0.045 MHz. Only Vzz is given as a value, and it shows only that the gradient is near zero, since in a metal so small a one may be mostly the k-mesh's noise."]}, "run_times": {"this_property": ["r²SCAN single point with electric field gradients, 2 runs (8 atoms, spin-polarised): 37 s (1,350 k-points) and 83 s (2,888 k-points) on 16 vCPUs (Intel Xeon).", "r²SCAN single point (8 atoms, 676 k-points, spin-polarised): 72 s on 4 vCPUs (Intel Xeon).", "Together these used 37 vCPU-minutes."]}}